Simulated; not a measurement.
{"formula": "TaMo3", "space_group": "Cmmm", "property": "electric field gradients and quadrupole couplings", "method": {"name": "r²SCAN", "program": "dft", "known_error": "In our tests on 74 crystals, 83 quadrupole couplings of various elements lay typically 10% from the measured ones, and within 25% four times in five, though small ones can be far off."}, "notes": ["Spin–orbit coupling is left out, which can move the gradients at and beside Ta. In our tests it moved some heavy elements' by next to nothing, and Bi's in Bi₂Se₃ by over half."], "caution": "Some of these results are doubtful; see the notes after them.", "values": {"sites": null}, "structure": {"cell": {"a": 6.369, "b": 12.732, "c": 3.184}, "sites": [["Ta", "4i", 0, 0.125, 0], ["Mo", "4f", 0.25, 0.25, 0.5], ["Mo", "4h", 0.2565, 0, 0.5], ["Mo", "4i", 0, 0.375, 0]], "relaxed_in": "r²SCAN", "starting_structure": "a calculated one from the Alexandria database"}, "ground_state": {"method": "r²SCAN", "program": "dft", "energy_above_hull_meV_per_atom": 11, "magnetic_order": "none"}, "notes_on_the_results": {"notes": ["The gradients are for atoms at rest. Vzz is the tensor's principal value of largest size, in 10²¹ V/m², and η its asymmetry. C_Q is the size of eQVzz/h, for ⁹⁵Mo, which has spin 5/2 and Q = −22 mb (Stone, IAEA, INDC(NDS)-0833, 2021). A site's number counts its element's sites in the structure's order. None is given as a value, since a gradient at Mo didn't settle.", "At Mo1, Vzz = +0.24 at 37° to its shortest bond (to Ta) and η = 0.03, so ⁹⁵Mo has C_Q = 0.128 MHz and its highest NQR line at 0.038 MHz. A coarser mesh of k-points changes it by 25%.", "The gradient at Mo2 didn't settle, since its Vzz of about +0.24 changes by 0.07 on a coarser mesh of k-points.", "At Mo3, Vzz = ±1.28 and η = 1.00, so ⁹⁵Mo has C_Q = 0.681 MHz and its highest NQR line at 0.180 MHz. A coarser mesh of k-points changes it by 6%.", "By Löwdin's projections, Mo1's d orbitals hold 5.32 electrons, and dxy + dx²−y² − (dxz + dyz)/2 − dz² is −0.11, with z along the axis of Vzz; Mo3's d orbitals hold 5.21 electrons, and dxy + dx²−y² − (dxz + dyz)/2 − dz² is 0.00, with z along the axis of Vzz. These counts move charge from anions to cations, so they compare only between sites with like neighbours, and to about 0.03 electron. A positive imbalance makes Vzz more positive, but uneven p orbitals, which aren't counted, often outweigh it.", "Vzz at other sites: Ta −2.58 (with η = 0.87, so of unsure sign).", "At another element's site that isn't called unsure, a coarser mesh of k-points may change the gradient by up to a quarter, or by 0.04 × 10²¹ V/m² where it is small.", "The remaining notes are on the crystal's structure and ground state.", "Another structure of this formula, one from Alexandria in space group Imma, lies 9 meV per atom below the crystal."]}, "run_times": {"this_property": ["r²SCAN single point with electric field gradients, 2 runs (8 atoms): 6 s (1,440 k-points) and 32 s (3,200 k-points) on 16 vCPUs.", "r²SCAN single point (8 atoms, 640 k-points): 40 s on 4 vCPUs (Intel Xeon).", "Together these used 13 vCPU-minutes."]}}